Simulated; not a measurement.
{"material": "amorphous Si₅₄B₂₇Zn₁₄Ca₅ oxide", "family": "silicate glasses and oxynitrides", "design": {"base": "Si", "second": "Zn", "second_percent": 14, "third": "B", "third_percent": 27, "fourth": "Ca", "fourth_percent": 5, "nitrogen": 0}, "nominal_atomic_percent": {"B": 10.09, "Ca": 1.87, "O": 62.62, "Si": 20.19, "Zn": 5.23}, "method": "One cell of this glass, which learned potentials quenched from the melt and DFT then relaxed. One cell's values scatter about the glass's. Springs kept the hot anions from pairing. So fast a quench leaves more disorder than a real glass has, and the composition may really crystallise or unmix. VASP then calculated the cells in r²SCAN+rVV10 at one k-point, without spin. A cell counts as relaxed if no force is over 0.15 eV/Å. A learned potential proposes how the ions follow a strain or a field, and directions in which it slides are pinned. That can leave one cell's modulus a fifth too high. The moduli are Voigt's averages, an upper bound. Neighbours are counted within 1.32 times the cation's usual distance to its three nearest anions, and their means are over the cations. The mean bond length averages each kind of bond's median. The formation energy is from the elements' crystals and molecules, whose runs had their own cutoff and k-meshes, with no correction. The electrons' responses are plain r²SCAN's. The spectrum is of independent electrons on a finer mesh, with the empty bands raised by HSE06's shift. Tauc's line is fitted where α is 30,000 to 200,000 per cm, and no gap is given where it ends well below the cells' lowest transitions. The index is at 633 nm, from ε∞ in a finite field, with that spectrum's dispersion.", "check_against_measurements": {"summary": "Against measurements on dense films and bulk glasses of oxides and oxynitrides, this method's mean error, and its root-mean-square error in a change, were: density 1% low and 5% (45 cases); Young's modulus 18% low and 21% (29 cases); index 1% high and 3% (34 cases); dielectric constant κ 3% low and 37% (76 cases); Tauc gap 13% low and 23% (31 cases, and 1 with no value). Over amorphous materials of all sorts, they were 1% high and 2% for 50 bond lengths, and 1% high and 13% for 53 coordination numbers. No formation energy or thermal conductivity was compared.", "properties": {"density": {"bar": "met", "least_change_taken_as_resolved": "12%"}, "Young's modulus": {"bar": "missed, with an error in a change of 21% (23% among films), against a bar of 11% and 64% for predicting no change", "least_change_taken_as_resolved": "26%"}, "refractive index": {"bar": "missed, with an error in a change of 4.1% among films, against a bar of 3.5% and 19% for predicting no change", "least_change_taken_as_resolved": "7%"}, "dielectric constant κ": {"bar": "missed, with an error in a change of 37% (45% among films), against a bar of 15% and 90% for predicting no change", "least_change_taken_as_resolved": "57%"}, "Tauc gap": {"bar": "missed, with an error in a change of 23%, against a bar of 9% and 39% for predicting no change", "least_change_taken_as_resolved": "26%"}, "mean bond length": {"bar": "missed, with an error in a change of 2.7% among films, against a bar of 2% and 22% for predicting no change", "least_change_taken_as_resolved": "4%"}, "mean coordination number": {"bar": "missed, with an error in a change of 13% (15% among films), against a bar of 10% and 69% for predicting no change", "least_change_taken_as_resolved": "17%"}}}, "caution": "Some of these results are doubtful; see the notes after them.", "atoms_in_the_cell": {"B": 10, "Ca": 2, "O": 62, "Si": 20, "Zn": 5}, "density_g_per_cm3": 2.448, "youngs_modulus_gpa": 44.321, "mean_coordination": 3.757, "mean_bond_length_angstrom": 1.672, "formation_energy_ev_per_atom": -2.719, "static_dielectric_constant": 4.813, "refractive_index": 1.512, "tauc_gap_ev": 5.885, "bulk_modulus_gpa": 28.625, "shear_modulus_gpa": 17.844, "electronic_dielectric_constant": 2.256, "hse06_gap_between_levels_at_gamma_ev": 5.346, "failures": [], "structure_from_the_learned_potential": {"cubic_cell_side_angstrom": 11.274, "positions_angstrom": {"B": [[3.561, 2.674, 5.714], [6.592, 3.763, 4.909], [8.582, 2.859, 3.543], [2.215, 3.618, 10.155], [1.248, 3.398, 3.118], [0.703, 8.257, 3.054], [5.376, 6.752, 11.103], [9.785, 6.935, 10.182], [4.313, 1.99, 10.403], [7.945, 0.85, 6.876]], "Ca": [[2.02, 1.043, 0.916], [10.978, 1.137, 5.013]], "O": [[10.832, 7.374, 9.425], [7.659, 4.48, 0.078], [11.252, 9.438, 0.081], [8.379, 3.611, 2.388], [6.628, 11.085, 1.498], [7.683, 6.337, 6.898], [4.986, 1.546, 0.275], [10.092, 10.257, 8.223], [0.429, 5.503, 7.715], [6.486, 4.092, 6.243], [4.046, 8.808, 2.742], [4.441, 1.86, 5.324], [1.24, 2.175, 2.918], [1.448, 9.396, 3.01], [1.286, 4.646, 3.374], [5.373, 6.514, 2.638], [5.691, 4.359, 4.052], [2.294, 7.008, 10.591], [6.712, 8.697, 2.465], [5.759, 6.787, 5.197], [2.631, 6.328, 1.828], [5.132, 10.074, 5.353], [0.842, 3.245, 9.819], [7.142, 1.422, 7.813], [1.745, 9.968, 9.219], [8.901, 9.669, 1.306], [6.992, 4.596, 8.77], [2.687, 10.113, 0.798], [1.168, 7.19, 3.806], [0.031, 2.629, 6.793], [9.924, 10.14, 5.504], [10.484, 7.938, 6.865], [4.484, 5.719, 11.176], [0.068, 0.98, 10.832], [7.565, 2.919, 4.511], [6.669, 0.173, 10.111], [10.803, 8.134, 2.378], [3.476, 9.24, 7.217], [0.956, 9.934, 6.678], [7.843, 8.484, 5.376], [9.994, 3.179, 0.248], [8.107, 10.53, 3.656], [5.108, 7.935, 0.484], [3.016, 2.374, 10.556], [9.672, 2.154, 3.753], [9.82, 2.356, 9.036], [5.264, 10.85, 7.969], [1.6, 7.687, 7.888], [6.528, 6.643, 10.411], [9.574, 7.392, 0.176], [8.956, 6.014, 9.629], [7.573, 10.995, 6.22], [9.151, 1.429, 6.617], [3.195, 0.075, 2.977], [4.917, 1.893, 9.178], [2.203, 4.436, 0.098], [9.008, 4.04, 7.136], [2.75, 4.265, 8.971], [5.982, 8.412, 7.222], [3.464, 5.824, 4.285], [7.682, 1.929, 0.487], [2.64, 3.45, 6.043]], "Si": [[7.515, 5.41, 10.064], [8.474, 3.299, 0.819], [7.608, 10.004, 2.206], [2.901, 5.859, 0.3], [6.5, 0.874, 0.287], [5.301, 8.03, 2.091], [2.889, 9.887, 2.376], [10.626, 9.581, 6.895], [9.838, 2.686, 7.449], [6.0, 0.75, 8.744], [10.821, 2.422, 10.325], [8.305, 10.008, 5.165], [5.003, 9.68, 6.886], [7.56, 4.748, 7.26], [6.822, 7.504, 6.181], [0.045, 7.02, 7.9], [2.186, 6.046, 3.344], [5.089, 5.856, 4.079], [10.159, 8.694, 0.973], [2.0, 9.302, 7.785]], "Zn": [[1.384, 3.759, 7.566], [11.089, 10.653, 9.779], [2.255, 6.064, 8.866], [1.84, 8.879, 10.863], [4.305, 0.162, 4.464]]}}, "structure_relaxed_by_dft": {"cubic_cell_side_angstrom": 11.196, "positions_angstrom": {"B": [[3.627, 2.645, 5.696], [6.519, 3.66, 4.861], [8.528, 2.765, 3.538], [2.185, 3.621, 10.087], [1.172, 3.41, 3.181], [0.703, 8.274, 3.079], [5.315, 6.686, 11.027], [9.726, 6.858, 10.122], [4.275, 2.009, 10.343], [7.893, 0.838, 6.827]], "Ca": [[1.983, 1.084, 0.962], [10.953, 1.052, 4.983]], "O": [[10.755, 7.294, 9.338], [7.55, 4.421, 0.121], [0.008, 9.389, 0.067], [8.366, 3.598, 2.425], [6.514, 10.963, 1.479], [7.62, 6.262, 6.878], [4.966, 1.585, 0.288], [9.996, 10.192, 8.154], [0.458, 5.453, 7.595], [6.433, 4.021, 6.189], [4.039, 8.776, 2.74], [4.539, 1.843, 5.349], [1.217, 2.184, 2.993], [1.454, 9.413, 3.017], [1.17, 4.667, 3.388], [5.296, 6.438, 2.606], [5.623, 4.268, 4.003], [2.311, 7.01, 10.5], [6.704, 8.57, 2.426], [5.701, 6.697, 5.165], [2.524, 6.342, 1.836], [5.186, 9.975, 5.266], [0.828, 3.241, 9.705], [7.085, 1.447, 7.741], [1.761, 9.951, 9.112], [8.847, 9.641, 1.273], [6.947, 4.486, 8.718], [2.703, 10.104, 0.794], [1.161, 7.223, 3.864], [0.071, 2.576, 6.727], [9.836, 10.056, 5.424], [10.393, 7.875, 6.788], [4.427, 5.653, 11.158], [0.074, 0.992, 10.777], [7.474, 2.785, 4.471], [6.62, 0.193, 10.032], [10.736, 8.135, 2.386], [3.441, 9.206, 7.058], [0.924, 9.9, 6.584], [7.78, 8.389, 5.325], [9.927, 3.199, 0.244], [7.992, 10.469, 3.625], [5.052, 7.883, 0.467], [2.98, 2.396, 10.525], [9.605, 2.029, 3.724], [9.741, 2.325, 8.962], [5.211, 10.786, 7.89], [1.589, 7.66, 7.801], [6.45, 6.567, 10.303], [9.527, 7.337, 0.189], [8.899, 5.913, 9.598], [7.51, 10.886, 6.21], [9.11, 1.388, 6.557], [3.222, 0.143, 2.97], [4.847, 1.894, 9.104], [2.109, 4.445, 0.108], [8.965, 3.997, 7.046], [2.761, 4.262, 8.911], [5.929, 8.329, 7.191], [3.404, 5.746, 4.265], [7.671, 1.871, 0.56], [2.678, 3.407, 5.98]], "Si": [[7.445, 5.328, 10.006], [8.419, 3.276, 0.857], [7.541, 9.918, 2.172], [2.839, 5.851, 0.321], [6.453, 0.868, 0.299], [5.263, 7.961, 2.073], [2.899, 9.873, 2.375], [10.524, 9.513, 6.824], [9.797, 2.648, 7.374], [5.943, 0.767, 8.667], [10.738, 2.424, 10.249], [8.211, 9.923, 5.117], [4.989, 9.613, 6.803], [7.505, 4.669, 7.208], [6.765, 7.418, 6.145], [0.046, 6.957, 7.812], [2.114, 6.041, 3.362], [5.028, 5.772, 4.046], [10.105, 8.656, 0.962], [1.988, 9.273, 7.677]], "Zn": [[1.415, 3.723, 7.496], [11.022, 10.602, 9.692], [2.295, 6.066, 8.775], [1.881, 8.876, 10.768], [4.416, 0.187, 4.395]]}}, "notes_on_the_results": {"known_limit": "Over the 6 cells of amorphous Si₅₄B₂₇Zn₁₄Ca₅ oxide, 3 of the 60 B atoms have only two neighbours. The learned potential's fast quench often leaves such atoms, so boron's coordination here, and the properties that depend on it, needn't be a real glass's."}, "run_times": ["melt and quench on the learned potential PET-MAD-S 1.6 (with VASP's single points, to correct its pressure), 6 runs (99 atoms): 3,650 to 5,333 s each on 4 vCPUs (AMD EPYC, Intel Xeon).", "r²SCAN+rVV10 relaxation in VASP, 6 runs (99 atoms): 586 to 1,508 s each on 16 vCPUs (AMD EPYC, Intel Xeon).", "r²SCAN response to a field in VASP, 4 runs (99 atoms): 874 to 3,391 s each on 16 vCPUs (AMD EPYC, Intel Xeon).", "r²SCAN+rVV10 force constants in VASP, 4 runs (99 atoms): 1,096 to 1,622 s each on 16 vCPUs (AMD EPYC, Intel Xeon).", "r²SCAN+rVV10 elastic constants in VASP, 6 runs (99 atoms): 1,411 to 2,518 s each on 16 vCPUs (AMD EPYC, Intel Xeon).", "HSE06 levels in VASP, 4 runs (99 atoms): 152 to 209 s each on 16 vCPUs (AMD EPYC, Intel Xeon).", "r²SCAN optical spectrum in VASP, 4 runs (99 atoms): 418 to 709 s each on 16 vCPUs (AMD EPYC, Intel Xeon).", "r²SCAN response to a field in VASP (again, by damped steps, as the Born charges had missed their sum rule) (99 atoms): 2,619 s on 16 vCPUs (AMD EPYC)."]}